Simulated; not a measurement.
{"formula": "Ti3RhP2", "space_group": "P-4m2", "property": "Bader charges", "method": {"name": "r²SCAN, with Bader's analysis of the density", "program": "our DFT code", "known_error": "In our tests on over 100 crystals, our DFT code's and VASP's mean charges of an element differed by 0.01 e in the median, and by about 0.3 e at most, in perchlorates, where our DFT code's match a calculation with all the electrons."}, "notes": ["A Bader charge is not an oxidation state: in a salt it's usually smaller, and in an alloy it also counts how the atoms share the space.", "Our own script averages the atoms' charges, and gives any maximum of the density on a bond between two like atoms of a non-metal or metalloid to those atoms.", "Electrons between the atoms, as in an electride, count as an atom's unless the density has a maximum there."], "structure": {"cell": {"a": 3.61, "c": 6.607}, "sites": [["Ti", "1a", 0, 0, 0], ["Ti", "2g", 0, 0.5, 0.3498], ["Rh", "1b", 0.5, 0.5, 0], ["P", "2g", 0, 0.5, 0.7257]], "relaxed_in": "r²SCAN", "starting_structure": "a calculated one from the Open Quantum Materials Database"}, "values": {"mean_charges_e": {"Ti": 1.37, "Rh": -0.9, "P": -1.6}, "mean_basin_volumes_Å3": {"Ti": 10.0, "Rh": 16.9, "P": 19.6}}, "ground_state": {"method": "r²SCAN", "program": "our DFT code", "energy_above_hull_meV_per_atom": 73, "magnetic_order": "none"}, "run_times": {"this_property": ["Our DFT code, r²SCAN single point with Bader charges (6 atoms, 980 k-points): 18 s on 4 vCPUs (AMD EPYC)."]}}